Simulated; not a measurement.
{"formula": "Y3Ni2Zn9", "space_group": "Immm", "property": "orbital make-up of the electronic states", "method": {"name": "r²SCAN, with Löwdin's projections of the states", "program": "our DFT code", "known_error": "In our tests on 61 crystals, our DFT code and VASP agreed within 0.05 eV on a centre and 1 point on a share nine times in ten, but another choice of orbitals often changes a share by 10 to 60% of itself, and typically moves a centre by 0.1 eV, or by 0.3 for an early metal's d and 0.7 for a metal's p."}, "notes": ["Our DFT code projects the states on free atoms' orbitals, made orthogonal by Löwdin's method, and our own script averages over energy, so counts and shares are approximate.", "A shell's centre is the mean energy of the middle 80% of its filled states, over all its element's atoms, and its marks are the means around their 10% and 90% points. Its count includes its share of the bonds, so a formally empty shell has one too.", "In our tests against measurement (in arXiv:1505.05245 and arXiv:2007.11150), r²SCAN put the d states of Zn and Cd 1.6 to 3.2 eV too high.", "Energies are from the Fermi level, and states are counted down to −12 eV, or −17 for Y 4d and Zn 3d. A shell may have gaps between its marks, so its centre is a mean and needn't be a level. Weight in a distant band can pull a mark far out, and the centre too.", "Densities of states are of both spins, and are converged to about 5%, except beside narrow peaks and in dips. Those at the Fermi level are averaged over about 0.1 eV, so beside a steep edge they take in its tail.", "The d shell of Y is wide enough to take in part of the neighbours' states, so its weight in the filled states and at the Fermi level can be too high."], "caution": "Some of these results are doubtful; see the notes after them.", "values": {"filled_shells": {"Y 4d": {"electrons_per_atom": 2.7, "centre_eV": -2.24, "lower_mark_eV": -6.3, "upper_mark_eV": -0.3}, "Ni 3d": {"electrons_per_atom": 9.0, "centre_eV": -1.66, "lower_mark_eV": -2.6, "upper_mark_eV": -0.9}, "Zn 3d": {"electrons_per_atom": 9.9, "centre_eV": -7.45, "lower_mark_eV": -7.9, "upper_mark_eV": -6.9}}, "states_at_the_fermi_level_per_eV_per_atom": 0.59, "mean_states_per_eV_per_atom_in_ranges_from_the_fermi_level": {"−1.5 to 0 eV": 0.7, "−0.3 to 0 eV": 0.51, "0 to 0.3 eV": 0.57, "0 to 1.5 eV": 0.44}, "shares_at_the_fermi_level_percent": {"Y 4d": 46, "Ni 3d": 13, "Zn 3d": 1, "the rest": 40}, "states_at_the_fermi_level_per_eV_per_atom_of_its_element": {"Y 4d": 1.26, "Ni 3d": 0.53, "Zn 3d": 0.013}}, "structure": {"cell": {"a": 4.221, "b": 8.906, "c": 12.475}, "sites": [["Y", "2a", 0, 0, 0], ["Y", "4i", 0, 0, 0.3068], ["Ni", "4h", 0, 0.1893, 0.5], ["Zn", "2d", 0.5, 0, 0.5], ["Zn", "8l", 0, 0.2815, 0.1236], ["Zn", "8l", 0, 0.3571, 0.339]], "relaxed_in": "r²SCAN", "starting_structure": "a calculated one from the Alexandria database"}, "ground_state": {"method": "r²SCAN", "program": "our DFT code", "energy_above_hull_meV_per_atom": 35, "magnetic_order": "none"}, "notes_on_the_results": {"notes": ["Within 1.5 eV of the Fermi level the density of states, per eV and atom and averaged over about 0.1 eV, is highest (1.93) at the lower end of that range. Within 1.5 eV of the Fermi level it is lowest (0.26) at the upper end of that range.", "The rest of the states lies in shells that aren't named, such as most elements' outer s, or in no orbital, as between the atoms. At the Fermi level it is so large that the named shells are a poor description. Most metals' empty p shells aren't projected on, so their neighbours' counts and shares take in part of that weight."]}, "run_times": {"this_property": ["Our DFT code, r²SCAN single point with density of states (14 atoms, 9×9×9 k-mesh, 17×17×17 k-mesh for the density of states): 96 s on 16 vCPUs (AMD EPYC)."]}}